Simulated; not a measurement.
{"formula": "C11H13NO", "space_group": "P2_1", "property": "Bader charges", "method": {"name": "r²SCAN+rVV10, with Bader's analysis of the density", "program": "our DFT code", "known_error": "In our tests on over 100 crystals, our DFT code's and VASP's mean charges of an element differed by 0.01 e in the median, and by about 0.3 e at most, in perchlorates, where our DFT code's match a calculation with all the electrons."}, "notes": ["Sites are numbered by element in the order of the structure's list, and are given only where an element's atoms differ by 0.05 e or more.", "A Bader charge is not an oxidation state: in a salt it's usually smaller, and in an alloy it also counts how the atoms share the space.", "Our own script averages the atoms' charges, and gives any maximum of the density on a bond between two like atoms of a non-metal or metalloid to those atoms.", "The remaining notes are on the crystal's structure and ground state.", "In a crystal of molecules, the gap in r²SCAN+rVV10 was typically 35 to 45% narrower than by G₀W₀ in our tests."], "values": {"mean_charges_e": {"C": 0.11, "H": 0.11, "O": -1.27, "N": -1.35}, "charges_of_unlike_sites_e": {"C1": -0.05, "C2": -0.04, "C3": -0.05, "C4": -0.04, "C5": 1.54, "C6": -0.01, "C7": -0.05, "C8": 0.0, "C9": -0.05, "C10": 0.01, "C11": -0.1, "H1": 0.05, "H2": 0.5, "H3": 0.05, "H4": 0.04, "H5": 0.05, "H6": 0.48, "H7": 0.07, "H8": 0.03, "H9": 0.01, "H10": 0.03, "H11": 0.07, "H12": 0.01, "H13": 0.05}, "mean_basin_volumes_Å3": {"C": 9.9, "H": 6.0, "O": 16.8, "N": 16.1}}, "structure": {"cell": {"a": 7.382, "b": 5.068, "c": 12.224, "beta": 102.31}, "sites": [["C", "2a", 0.0026, 0, 0.2302], ["C", "2a", 0.006, 0.154, 0.1364], ["C", "2a", 0.1399, 0.8138, 0.2668], ["C", "2a", 0.1474, 0.1173, 0.0791], ["C", "2a", 0.278, 0.0791, 0.5719], ["C", "2a", 0.2858, 0.778, 0.2113], ["C", "2a", 0.2854, 0.9311, 0.1161], ["C", "2a", 0.4224, 0.0385, 0.8188], ["C", "2a", 0.4098, 0.3746, 0.3317], ["C", "2a", 0.4415, 0.5916, 0.2547], ["C", "2a", 0.4809, 0.1076, 0.6171], ["H", "2a", 0.0994, 0.8019, 0.8916], ["H", "2a", 0.0467, 0.3019, 0.5057], ["H", "2a", 0.106, 0.5273, 0.7234], ["H", "2a", 0.1341, 0.6992, 0.3409], ["H", "2a", 0.1502, 0.2356, 0.0054], ["H", "2a", 0.2476, 0.4814, 0.5537], ["H", "2a", 0.272, 0.3443, 0.3461], ["H", "2a", 0.3175, 0.8978, 0.7785], ["H", "2a", 0.3505, 0.2172, 0.8363], ["H", "2a", 0.3953, 0.9076, 0.0707], ["H", "2a", 0.4513, 0.754, 0.4252], ["H", "2a", 0.4946, 0.9538, 0.8985], ["H", "2a", 0.4889, 0.1959, 0.3283], ["O", "2a", 0.2005, 0.8591, 0.5634], ["N", "2a", 0.1854, 0.3021, 0.5413]], "relaxed_in": "r²SCAN+rVV10", "starting_structure": "a measured one from the Crystallography Open Database"}, "ground_state": {"method": "r²SCAN+rVV10", "program": "our DFT code", "energy_above_hull_meV_per_atom": 142, "magnetic_order": "none"}, "run_times": {"this_property": ["Our DFT code, r²SCAN+rVV10 single point with Bader charges (52 atoms, 100 k-points): 42 s on 16 vCPUs (Intel Xeon)."]}}